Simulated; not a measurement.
{"formula": "C8H8Cl2N4", "space_group": "P-1", "property": "effective masses", "method": {"name": "r²SCAN+rVV10 without spin–orbit coupling or phonons, as the bare bands' conductivity masses, averaged over each edge's carriers at 300 K", "program": "The DFT code and BoltzTraP2 26.3.1"}, "notes": ["A carrier's mass is the harmonic mean over directions.", "The distance to the next band is the least at one k-point, among the states within 0.1 eV of the edge.", "Coordinates of k are in the reciprocal axes of the conventional cell.", "The remaining notes are on the crystal's structure and ground state.", "In a crystal of molecules, the gap in r²SCAN+rVV10 was typically 35 to 45% narrower than by G₀W₀ in our tests."], "values": {"electron_mass_mₑ": 4.0, "electron_masses_by_direction_mₑ": {"at 15° from b": 1.9, "at 16° from the normal to the bc plane": 5.2, "at 5° from the normal to the ab plane": 36}, "electron_density_of_states_mass_mₑ": 4.7, "effective_density_of_conduction_states_at_300_K_per_cm3": 2.6e+20, "conduction_bottom_at": "zone-boundary point k = (0.5, 0.5, 0)", "distance_to_the_next_conduction_band_eV": 0.2, "hole_mass_mₑ": 3.5, "hole_masses_by_direction_mₑ": {"at 20° from the normal to the ac plane": 2.3, "at 6° from a": 3.6, "normal to the ab plane": 7.2}, "hole_density_of_states_mass_mₑ": 3.2, "effective_density_of_valence_states_at_300_K_per_cm3": 1.4e+20, "valence_top_at": "zone-boundary point k = (0.5, 0.5, 0)", "distance_to_the_next_valence_band_eV": 0.24}, "structure": {"cell": {"a": 6.913, "b": 8.217, "c": 8.906, "alpha": 70.1, "beta": 83.34, "gamma": 72.98}, "sites": [["C", "2i", 0.0663, 0.309, 0.4208], ["C", "2i", 0.2381, 0.0449, 0.9061], ["C", "2i", 0.2375, 0.2983, 0.9427], ["C", "2i", 0.2539, 0.4886, 0.0485], ["C", "2i", 0.2606, 0.2075, 0.1093], ["C", "2i", 0.2744, 0.313, 0.3453], ["C", "2i", 0.2761, 0.0253, 0.1617], ["C", "2i", 0.3457, 0.4615, 0.366], ["H", "2i", 0.0442, 0.5633, 0.6333], ["H", "2i", 0.0161, 0.2018, 0.4051], ["H", "2i", 0.0738, 0.2853, 0.5483], ["H", "2i", 0.2377, 0.5923, 0.317], ["H", "2i", 0.2575, 0.6121, 0.0651], ["H", "2i", 0.355, 0.4368, 0.4936], ["H", "2i", 0.3836, 0.1837, 0.3981], ["H", "2i", 0.4939, 0.4665, 0.3096], ["N", "2i", 0.2237, 0.2171, 0.8385], ["N", "2i", 0.2346, 0.4733, 0.9081], ["N", "2i", 0.2644, 0.9436, 0.0593], ["N", "2i", 0.2706, 0.3344, 0.1739], ["Cl", "2i", 0.2267, 0.9262, 0.7797], ["Cl", "2i", 0.3147, 0.8939, 0.3588]], "relaxed_in": "r²SCAN+rVV10", "starting_structure": "a measured one from the Crystallography Open Database"}, "ground_state": {"method": "r²SCAN+rVV10", "program": "dft", "energy_above_hull_meV_per_atom": 302, "magnetic_order": "none"}, "notes_on_the_results": {"on_the_method": {"known_error": "We have no test on crystals of molecules or on bands as narrow as its electrons' and holes', whose masses depend strongly on the functional, and whose real carriers often hop as small polarons."}}, "run_times": {"this_property": ["r²SCAN+rVV10 single point with band energies, 5 runs (44 atoms, 24 k-points): from 12 s (bands at 109 k-points) to 24 s (bands at 320 k-points) on 16 vCPUs, summing to 1.7 min.", "BoltzTraP2, band interpolation and Boltzmann transport (44 atoms, 4 bands, 420 irreducible k-points): 4 s on 4 vCPUs (AMD EPYC).", "Together these used 28 vCPU-minutes."]}}